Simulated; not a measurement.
{"formula": "Sc12Mg3Zr", "space_group": "P4/mmm", "property": "Bader charges", "method": {"name": "r²SCAN, with Bader's analysis of the density", "program": "our DFT code", "known_error": "In our tests on over 100 crystals, our DFT code's and VASP's mean charges of an element differed by 0.01 e in the median, and by about 0.3 e at most, in perchlorates, where our DFT code's match a calculation with all the electrons."}, "notes": ["Sites are numbered by element in the order of the structure's list, and are given only where an element's atoms differ by 0.05 e or more.", "A Bader charge is not an oxidation state: in a salt it's usually smaller, and in an alloy it also counts how the atoms share the space.", "Our own script averages the atoms' charges, and gives any maximum of the density on a bond between two like atoms of a non-metal or metalloid to those atoms.", "Electrons between the atoms, as in an electride, count as an atom's unless the density has a maximum there.", "The remaining notes are on the crystal's structure and ground state.", "r²SCAN can give a metal moments that are too large, or that the real one lacks, and can choose the wrong order."], "caution": "The crystal's structure or ground state is in some doubt; see the notes after the results.", "structure": {"cell": {"a": 4.619, "c": 18.349}, "sites": [["Sc", "1a", 0, 0, 0], ["Sc", "1b", 0, 0, 0.5], ["Sc", "2g", 0, 0, 0.2475], ["Sc", "4i", 0, 0.5, 0.1258], ["Sc", "4i", 0, 0.5, 0.3784], ["Mg", "1c", 0.5, 0.5, 0], ["Mg", "2h", 0.5, 0.5, 0.2506], ["Zr", "1d", 0.5, 0.5, 0.5]], "relaxed_in": "r²SCAN", "starting_structure": "a calculated one from the Alexandria database"}, "values": {"mean_charges_e": {"Sc": 0.36, "Mg": -0.57, "Zr": -2.64}, "charges_of_unlike_sites_e": {"Sc1": 0.45, "Sc2": 0.92, "Sc3": -0.75, "Sc4": 0.41, "Sc5": 0.7, "Mg1": -0.89, "Mg2": -0.4}, "mean_basin_volumes_Å3": {"Sc": 22.3, "Mg": 26.1, "Zr": 45.9}}, "ground_state": {"method": "r²SCAN", "program": "our DFT code", "energy_above_hull_meV_per_atom": 56, "magnetic_order": "antiferromagnetic", "kind_of_order_is_decided_in_this_method": false}, "notes_on_the_results": {"notes": ["The remaining notes are on the crystal's structure and ground state.", "The magnetic order is undecided, since the lowest states are too close to rank with confidence."]}, "run_times": {"this_property": ["Our DFT code, r²SCAN single point with Bader charges (32 atoms, 288 k-points, spin-polarised): 3.7 min on 16 vCPUs (AMD EPYC)."]}}